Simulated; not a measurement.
{"material": "amorphous SiO₂/largely crystalline HfO₂ with an oxide layer of 75% Sr and 25% Sn", "family": "dipole layers between amorphous silica and largely crystalline hafnia", "design": {"dopant": "Sr", "codopant": "Sn", "share": 25}, "added_cations_1e14_per_cm2": {"Sn": 1.81, "Sr": 5.44}, "method": "Learned potentials made this structure. NEP89 quenched the two films, and PET-MAD relaxed them, and then, with every mass set to 25 u, melted the middle of the stack at 5000 K, held it at 3200 K for 4.5 ps, cooled it to 1400 K in 9 ps and then to 100 K, and relaxed it. r²SCAN at 500 eV (PAW, Γ point, dipole correction) then relaxed it for up to 12 steps, towards 0.12 eV/Å. Atoms tagged 0 stayed where the potentials put them, and those tagged 2 moved as one body. The undoped stacks' and crystalline oxides' values were calculated beforehand in the DFT code, with the same PAW files. A threshold shift is the vacuum step of a blank, which is the same stack with a layer of HfO₂, less this stack's.", "check_against_measurements": "This method missed its check: for six elements, differences between mean shifts were 0.32 V off, where 0.25 was allowed and predicting no change gives 0.44. That supports a large change's direction, and not its size. The other quantities are unchecked. No measured shift was compared for Sn. Measured with Sr alone, in other stacks: the most negative of five caps of unknown dose (Kirsch et al., Applied Physics Letters, 2008), whose shifts were 0.25 to 0.6 V in size (Sivasubramani et al., VLSI Symposium 2007).", "limits": "There is no silicon channel, gate metal or fixed charge, and the layer was put at the interface by hand. The potentials have no explicit long-range electrostatics. PET-MAD's energies favour large dipoles more than r²SCAN's do, so it probably exaggerates differences between layers. The slab's free faces can set its gap. The melt's height is fixed by an assumed volume for each oxide, which the added thickness mostly repeats.", "note": "This is one small glass. Its step scatters from glass to glass by 0.6 to 1.2 V, depending on the layer, so only the mean of many is a prediction. A state's shares are as the DFT code divides it among the atoms, and another division would give other shares.", "zero_of_the_shifts": "The blank only adds HfO₂ to HfO₂, which should shift nothing, yet its vacuum step lies 0.26 ± 0.05 V from that of the stack with no layer, for an unknown cause. So the zero of these shifts is unsure by about that much, and those from the blank were mostly more negative than the measured ones.", "threshold_shift_of_all_cells_V": {"mean": -0.89, "standard_error": 0.088, "cells": 121, "mean_from_the_stack_with_no_layer": -0.623}, "left_out_of_the_mean_because": "the gap was under 0.2 eV", "r2SCAN": {"vacuum_step_hafnia_less_silica_eV": -0.627, "slab_gap_eV": 0.006, "highest_filled_state_shares": {"O": 0.77, "Si": 0.01, "Hf": 0.02, "Sn": 0.19, "Sr": 0.01}, "lowest_empty_state_shares": {"O": 0.82, "Si": 0.01, "Hf": 0.02, "Sn": 0.14, "Sr": 0.02}, "threshold_shift_V": -0.724, "largest_force_left_eV_per_angstrom": 0.117, "dopants": {"Sn": {"effective_coordination_number": 3.16, "oxygen_bond_angstrom": 1.987, "share_of_its_oxygens_on_Si": 0.5, "share_of_its_oxygens_on_Hf": 0.17}, "Sr": {"effective_coordination_number": 5.41, "oxygen_bond_angstrom": 2.526, "share_of_its_oxygens_on_Si": 0.17, "share_of_its_oxygens_on_Hf": 0.78}}, "Si_O_Si_bridges": 45, "oxygens_on_one_Si": 6, "O_O_bonds": 0}, "structure_from_the_learned_potentials": {"cell_angstrom": [10.5, 10.5, 29.0], "elements": "O O O O Si O O Si O Si O Si O O O O O Si Si O O Si Si Si O Si O O O Si O O O Si Si O O O Si O Si O O Si O Si O O Si O O O O O Si O O O O O O Si O Si Si O O O Si O O Si O O Hf O O O O O Hf O Hf Hf O O O Hf Hf O Hf Hf O O Hf Hf O O O O O O O O O Hf O O Hf Hf O O O O O O O Hf O O O Hf Hf Hf O Hf Hf O O O Hf O O O Hf O O O Hf O Hf O Hf O O O Sn O O Sr Sr Sr O O O O Sr Sr O O Sn Sr", "tags": "111010101100111010101010011111110101000001110000000000011001110011110001112212122212112122222111111122121221212212112121112111222212211221112122111111111111111111", "positions_angstrom": [[2.324, 4.67, 11.048], [8.005, 8.296, 9.683], [4.183, 0.916, 12.145], [5.884, 2.443, 5.467], [0.237, 2.677, 11.2], [0.564, 1.267, 5.382], [6.938, 1.674, 12.069], [8.22, 1.629, 8.267], [8.826, 5.985, 9.382], [4.394, 7.016, 11.733], [4.979, 0.571, 7.233], [3.121, 4.092, 7.65], [6.649, 0.124, 14.532], [0.183, 8.897, 9.766], [2.707, 7.112, 11.767], [8.508, 2.124, 5.228], [8.631, 10.422, 10.746], [9.2, 8.319, 5.844], [1.465, 8.278, 8.962], [8.0, 7.351, 5.238], [5.532, 0.707, 9.888], [5.835, 0.018, 8.486], [9.216, 8.96, 10.578], [1.862, 1.843, 8.744], [3.276, 1.653, 5.598], [4.299, 8.107, 8.881], [8.21, 2.165, 9.773], [3.648, 4.826, 9.011], [9.972, 4.057, 10.805], [1.736, 6.17, 10.865], [9.558, 1.889, 12.018], [1.696, 6.708, 9.34], [7.012, 6.582, 7.516], [9.384, 5.553, 10.872], [3.934, 6.487, 6.137], [2.938, 8.948, 9.258], [9.583, 1.3, 7.464], [5.411, 6.386, 5.443], [4.66, 1.943, 6.417], [0.157, 7.94, 5.195], [6.974, 6.236, 5.914], [9.329, 8.391, 12.069], [3.082, 1.505, 9.727], [8.238, 1.4, 11.216], [1.915, 0.639, 7.653], [9.534, 1.0, 5.861], [1.792, 3.168, 7.782], [2.84, 7.321, 5.278], [8.152, 7.243, 8.476], [7.395, 0.229, 8.079], [2.162, 9.77, 5.392], [4.149, 7.168, 7.579], [7.429, 4.682, 5.596], [3.195, 5.057, 6.362], [1.643, 8.293, 5.775], [4.705, 3.101, 10.78], [4.829, 7.516, 10.259], [9.048, 9.944, 5.593], [7.467, 2.858, 7.509], [8.441, 5.956, 12.143], [4.742, 5.434, 11.541], [4.396, 1.538, 10.658], [4.41, 3.12, 7.506], [1.981, 0.748, 6.007], [3.895, 4.464, 10.587], [0.596, 1.966, 9.747], [5.57, 8.971, 8.437], [1.5, 2.514, 12.176], [7.337, 3.072, 5.901], [9.196, 7.953, 7.447], [1.437, 8.235, 7.372], [8.98, 7.2, 13.166], [3.319, 8.868, 15.435], [0.426, 8.583, 20.197], [2.183, 0.546, 23.377], [0.43, 6.945, 23.801], [3.974, 3.335, 20.188], [2.186, 9.793, 21.793], [5.861, 8.768, 17.864], [5.684, 9.8, 21.789], [9.182, 0.547, 23.375], [5.683, 7.273, 21.99], [9.378, 9.742, 19.521], [5.683, 0.55, 23.373], [9.085, 8.681, 17.874], [0.573, 1.443, 16.572], [5.683, 2.023, 21.983], [7.436, 2.406, 18.206], [7.434, 8.387, 22.273], [7.434, 4.504, 23.746], [5.682, 5.799, 23.378], [0.434, 3.132, 22.275], [3.934, 4.504, 23.75], [3.81, 5.474, 15.603], [7.373, 7.386, 18.227], [0.266, 2.148, 18.346], [2.15, 9.244, 17.821], [5.799, 6.115, 17.929], [0.499, 5.767, 19.428], [7.497, 2.489, 16.3], [0.433, 4.502, 23.746], [9.184, 7.268, 21.98], [0.378, 3.313, 20.228], [7.436, 6.947, 23.8], [7.44, 8.898, 20.05], [7.434, 3.137, 22.272], [2.183, 7.265, 21.987], [5.984, 1.042, 18.752], [3.932, 8.385, 22.277], [9.286, 4.822, 19.718], [7.433, 9.754, 23.748], [0.432, 9.752, 23.744], [7.397, 3.466, 20.093], [2.183, 2.015, 21.985], [8.855, 0.959, 18.505], [3.926, 8.541, 20.148], [3.931, 6.945, 23.805], [5.586, 4.907, 19.533], [9.184, 2.018, 21.985], [8.309, 6.459, 16.774], [3.42, 1.255, 16.845], [2.107, 4.625, 19.706], [3.932, 3.136, 22.275], [4.091, 2.059, 18.48], [0.636, 0.543, 19.51], [2.155, 9.66, 19.679], [2.182, 5.796, 23.378], [5.682, 4.551, 21.791], [3.932, 1.695, 23.801], [3.934, 9.754, 23.75], [2.059, 10.271, 16.037], [7.432, 1.697, 23.798], [9.18, 9.796, 21.79], [3.707, 0.511, 19.666], [5.503, 9.758, 19.558], [9.184, 4.545, 21.789], [0.433, 1.694, 23.804], [2.143, 3.218, 18.228], [9.96, 7.503, 16.003], [1.088, 6.693, 16.48], [9.183, 5.798, 23.372], [7.629, 6.039, 19.731], [0.434, 8.382, 22.272], [2.185, 4.544, 21.794], [2.364, 0.961, 14.392], [4.944, 3.065, 14.338], [1.973, 0.483, 12.534], [7.971, 7.701, 14.303], [5.549, 3.515, 18.043], [5.746, 8.549, 15.016], [3.439, 7.134, 17.438], [8.896, 0.539, 15.637], [9.272, 3.578, 18.158], [3.713, 5.756, 19.482], [10.3, 6.798, 14.043], [0.244, 9.342, 15.528], [2.724, 3.211, 15.367], [2.368, 6.98, 14.336], [0.237, 6.346, 11.332], [4.878, 7.673, 13.045], [5.672, 1.476, 13.6], [6.135, 4.688, 15.776]]}, "structure_after_r2SCAN": {"cell_angstrom": [10.5, 10.5, 29.0], "elements": "O O O O Si O O Si O Si O Si O O O O O Si Si O O Si Si Si O Si O O O Si O O O Si Si O O O Si O Si O O Si O Si O O Si O O O O O Si O O O O O O Si O Si Si O O O Si O O Si O O Hf O O O O O Hf O Hf Hf O O O Hf Hf O Hf Hf O O Hf Hf O O O O O O O O O Hf O O Hf Hf O O O O O O O Hf O O O Hf Hf Hf O Hf Hf O O O Hf O O O Hf O O O Hf O Hf O Hf O O O Sn O O Sr Sr Sr O O O O Sr Sr O O Sn Sr", "tags": "111010101100111010101010011111110101000001110000000000011001110011110001112212122212112122222111111122121221212212112121112111222212211221112122111111111111111111", "positions_angstrom": [[2.231, 4.636, 11.016], [8.001, 8.258, 9.71], [4.127, 0.818, 12.066], [5.884, 2.443, 5.467], [0.2, 2.646, 11.222], [0.564, 1.267, 5.382], [6.923, 1.715, 12.145], [8.22, 1.629, 8.267], [8.841, 5.951, 9.326], [4.329, 6.988, 11.732], [4.979, 0.571, 7.233], [3.121, 4.092, 7.65], [6.499, -0.25, 14.313], [0.156, 8.925, 9.781], [2.635, 7.087, 11.773], [8.508, 2.124, 5.228], [8.509, 10.359, 10.846], [9.2, 8.319, 5.844], [1.435, 8.286, 8.96], [8.0, 7.351, 5.238], [5.578, 0.774, 9.871], [5.835, 0.018, 8.486], [9.187, 8.942, 10.606], [1.862, 1.843, 8.744], [3.276, 1.653, 5.598], [4.268, 8.086, 8.89], [8.21, 2.121, 9.796], [3.631, 4.812, 9.029], [9.898, 4.014, 10.878], [1.672, 6.158, 10.837], [9.553, 1.803, 12.03], [1.637, 6.708, 9.326], [7.012, 6.582, 7.516], [9.318, 5.523, 10.834], [3.934, 6.487, 6.137], [2.912, 8.936, 9.287], [9.583, 1.3, 7.464], [5.411, 6.386, 5.443], [4.66, 1.943, 6.417], [0.157, 7.94, 5.195], [6.974, 6.236, 5.914], [9.37, 8.358, 12.1], [3.083, 1.495, 9.714], [8.194, 1.374, 11.245], [1.915, 0.639, 7.653], [9.534, 1.0, 5.861], [1.792, 3.168, 7.782], [2.84, 7.321, 5.278], [8.152, 7.243, 8.476], [7.395, 0.229, 8.079], [2.162, 9.77, 5.392], [4.149, 7.168, 7.579], [7.429, 4.682, 5.596], [3.195, 5.057, 6.362], [1.643, 8.293, 5.775], [4.657, 3.097, 10.829], [4.753, 7.38, 10.226], [9.048, 9.944, 5.593], [7.467, 2.858, 7.509], [8.287, 6.002, 12.01], [4.615, 5.385, 11.642], [4.403, 1.542, 10.625], [4.41, 3.12, 7.506], [1.981, 0.748, 6.007], [3.829, 4.448, 10.606], [0.608, 1.964, 9.773], [5.544, 8.98, 8.532], [1.477, 2.438, 12.216], [7.337, 3.072, 5.901], [9.196, 7.953, 7.447], [1.437, 8.235, 7.372], [8.884, 7.132, 13.108], [3.092, 8.233, 15.334], [0.148, 7.919, 20.058], [1.897, -0.145, 23.258], [0.144, 6.254, 23.682], [3.724, 2.652, 20.054], [1.9, 9.102, 21.674], [5.547, 8.107, 17.761], [5.398, 9.109, 21.67], [8.896, -0.144, 23.256], [5.397, 6.582, 21.871], [9.104, 9.072, 19.43], [5.397, -0.141, 23.254], [8.852, 7.939, 17.798], [0.379, 0.889, 16.405], [5.397, 1.332, 21.864], [7.17, 1.711, 18.057], [7.148, 7.696, 22.154], [7.148, 3.813, 23.627], [5.397, 5.108, 23.259], [0.148, 2.441, 22.156], [3.648, 3.812, 23.63], [3.313, 4.864, 15.57], [7.061, 6.739, 18.119], [-0.013, 1.478, 18.225], [1.91, 8.632, 17.707], [5.501, 5.448, 17.872], [0.22, 5.055, 19.294], [7.208, 1.899, 16.114], [0.147, 3.811, 23.627], [8.898, 6.577, 21.861], [0.097, 2.605, 20.08], [7.15, 6.256, 23.681], [7.154, 8.22, 19.902], [7.148, 2.446, 22.153], [1.897, 6.574, 21.868], [5.72, 0.353, 18.604], [3.646, 7.694, 22.158], [9.017, 4.11, 19.617], [7.147, 9.063, 23.629], [0.146, 9.061, 23.624], [7.112, 2.751, 19.936], [1.897, 1.324, 21.866], [8.596, 0.26, 18.298], [3.633, 7.866, 19.994], [3.645, 6.254, 23.686], [5.306, 4.191, 19.462], [8.898, 1.327, 21.866], [7.833, 5.969, 16.456], [3.23, 0.591, 16.681], [1.829, 3.929, 19.603], [3.646, 2.445, 22.156], [3.841, 1.388, 18.371], [0.342, -0.127, 19.375], [1.868, 9.016, 19.591], [1.897, 5.105, 23.259], [5.396, 3.86, 21.672], [3.646, 1.004, 23.682], [3.648, 9.063, 23.631], [1.854, 9.634, 15.959], [7.146, 1.006, 23.679], [8.895, 9.105, 21.671], [3.435, -0.146, 19.554], [5.213, 9.099, 19.48], [8.898, 3.854, 21.67], [0.147, 1.002, 23.685], [1.898, 2.518, 18.108], [9.63, 7.003, 15.962], [0.79, 6.106, 16.385], [8.897, 5.107, 23.253], [7.404, 5.344, 19.555], [0.148, 7.691, 22.153], [1.899, 3.853, 21.674], [2.114, 0.348, 14.239], [4.62, 2.67, 14.36], [2.011, 0.431, 12.316], [8.021, 7.768, 14.321], [5.287, 2.84, 17.919], [5.569, 8.268, 15.099], [3.211, 6.558, 17.446], [8.785, 0.015, 15.289], [8.985, 2.892, 18.01], [3.43, 5.053, 19.377], [10.049, 6.386, 13.963], [0.037, 8.772, 15.484], [2.33, 2.574, 15.407], [2.006, 6.434, 14.234], [0.175, 6.301, 11.32], [4.919, 7.686, 12.972], [5.622, 1.259, 13.596], [5.925, 4.124, 15.83]]}, "run_times": ["melt and quench of 2 cells with the learned potential PET-MAD, 64 runs (162 atoms): 2,131 to 4,715 s each on 4 vCPUs (AMD EPYC, Intel Xeon).", "r²SCAN relaxation, 127 runs (162 atoms): 116 to 2,075 s each on 16 vCPUs (AMD EPYC, Intel Xeon).", "HSE06 single point, 3 runs (162 atoms): 518 to 958 s each on 16 vCPUs (AMD EPYC)."]}